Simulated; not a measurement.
{"property": "adsorption energy", "adsorbate": "NH3", "adsorbate_name": "ammonia", "adsorbate_formula": "H3N", "surface": "TiN(111), with a full layer of O in the places of the next N", "series": ["Adsorption of the hydrides of C, N, O and F on TiN(111), with a full layer of O in the places of the next N, changing the element", "Adsorption of the hydrides of group 15 on TiN(111), with a full layer of O in the places of the next N, changing the element", "Adsorption of ammonia and the methylamines on TiN(111), with a full layer of O in the places of the next N, changing the number of methyl groups", "Adsorption of ammonia and the primary amines, RNH2, on TiN(111), with a full layer of O in the places of the next N, changing the group R", "Adsorption of NHx on TiN(111), with a full layer of O in the places of the next N, changing the number of H", "Adsorption of NH3 on TiN(111), changing how the surface is ended"], "definition": "The energy of the slab with one adsorbate, less those of the relaxed clean slab and the free adsorbate, so that a negative one means binding. It has no zero-point, thermal or spin–orbit term.", "method": "Plane-wave PAW DFT, with a dipole correction and Gaussian smearing of 0.2 eV, extrapolated to none. r²SCAN+rVV10 relaxed the slabs at a cutoff of 570 eV with a shifted 2×2 mesh, and their energies are single points with a shifted 3×3 mesh. rev-vdW-DF2, vdW-DF2 and RPBE each relaxed the lowest structure and its references again, with no search of its own (so a looser form may be lower in it) and with the slab scaled to its own lattice, at 510 eV (570 for vdW-DF2). The free adsorbate is in a box, at Γ with 0.01 eV of smearing. The DFT code's cutoffs are the middle of a smooth edge, and its single points have its search for lower electronic states. The slab's runs have no spin.", "slab": "The slab was cut from the bulk crystal, with 7 atomic layers, of which 4 are Ti. The lowest 3 are held at the bulk's places. A held layer of O covers its back. Its cell has 48 Ti, 36 N and 24 O, and one adsorbate on one side, which is 1.08 per nm².", "search": "The learned potential PET-MAD with D3 and another learned potential proposed poses from 208 starts and 48 further moves. DFT took a few steps in 10 trials, and went on to relax 4. The search was for the whole molecule, and didn't look for its reactions, whose products may lie much lower. Starts were put in contact, so a barrier may lie between the gas and a structure here.", "known_errors": "This sort of face wasn't checked against measurements. On others r²SCAN+rVV10 mostly bound small adsorbates too strongly, with mean errors of 23% for atoms, radicals and CO on bare metals, 31% for other molecules there and 41% on bare conducting compounds. Against the RPA on its own structures, on Cu, Ru, Mo and TiN, r²SCAN+rVV10 bound molecules more strongly by 0.42 eV on average (44%, in 38 cases), and atoms and radicals by 0.45 eV (12%, in 17). rev-vdW-DF2 did so by 21% and 13%. In 70 random cases, two searches that were at least as thorough as this one differed by over 0.05 eV in five (by up to 1.2 eV, or about 50%), and in a sixth only one of them found a minimum with the molecule whole. So a lower structure is missed in a few per cent or more. In 25 cases, 1.3 to 2 times the area moved the energy by 0.02 eV on average (1%), and 0.19 at most. On ten metallic faces two more held layers moved CO's and O's energies by 0.06 eV on average (2%), and by 0.13 at most.", "notes": ["The full, ordered layer is an idealised ending."], "doubts": ["Some of these results are doubtful; see the notes after them."], "adsorption_energy_eV": {"r²SCAN+rVV10": -0.7, "rev-vdW-DF2": -0.61, "vdW-DF2": -1.09, "RPBE": -0.47}, "agreement": "The 4 functionals agree on the sign. They span 0.62 eV, or 89% of r²SCAN+rVV10's value.", "log10_of_the_desorption_rate_per_s": {"about": "Only an estimate, which takes the binding energy for the barrier. Its prefactor of 1e15 per second is assumed, and could be off by two or three powers of ten. Each 0.1 eV of error in the energy is about another, and r²SCAN+rVV10 mostly binds too strongly, so the true rate is probably higher, and may lie outside the range. A reaction may come first.", "150 °C": {"r²SCAN+rVV10": 7, "range_over_the_functionals": [2, 9]}, "300 °C": {"r²SCAN+rVV10": 9, "range_over_the_functionals": [5, 11]}}, "in_r²SCAN+rVV10": {"geometry": {"about": "A bond here is a distance within 0.4 Å of the sum of two covalent radii, or 0.3 Å with H.", "binding": "Its N is bonded to 1 Ti of the surface.", "bonds_to_the_surface": {"adsorbate N (which had bonds to 3 H) to surface Ti (which had 3 N and 3 O among its neighbours)": {"ang": [2.21], "bond_index_ICOBI": [0.45]}}, "height_of_its_lowest_N_over_the_outermost_O_ang": 1.92, "its_most_changed_bonds_free_and_adsorbed_ang": {"N–H": [[1.013, 1.015], [1.013, 1.015], [1.013, 1.015]]}, "angles_free_and_adsorbed_deg": {"at its bonded N": [[106.4, 106.5, 106.5], [108.8, 108.8, 108.8]]}, "largest_move_in_the_slab_but_for_H_ang": {"Ti": 0.65}, "shortest_distance_to_its_periodic_images_ang": 8.95}, "parts_of_the_energy_eV": {"straining_the_slab": 0.73, "straining_the_adsorbate": 0.01, "joining_the_two_in_those_shapes": -1.44}, "rVV10's_term_within_the_whole_eV": -0.13, "bader_charges_e": {"net_on_the_adsorbate's_atoms": 0.16, "at_its_closest_bonds_before_and_after": {"adsorbate N (which had bonds to 3 H)": [-1.05, -1.08], "surface Ti (which had 3 N and 3 O among its neighbours)": [2.09, 2.19]}}, "dipole_of_the_free_adsorbate_debye": 1.5, "work_function_clean_and_covered_eV": [5.64, 4.13], "d_band_centre_of_the_clean_site_from_the_fermi_level_eV": {"Ti": 0.69}, "vibrations": {"about": "Harmonic and unscaled. The slab is fixed but for atoms bonded to the adsorbate (unless 6.5 or more times as heavy as their partner), so some modes are partly the slab's. The zero-point change is with all of it fixed. The adsorbed list has only modes with over 12% of their kinetic energy on the adsorbate. Modes against the surface are rough, and those under 100 cm⁻¹ aren't listed.", "free_per_cm": [3594, 3594, 3467, 1668, 1667, 1039], "adsorbed_per_cm": [3577, 3577, 3445, 1641, 1639, 1201, 656, 655, 368, 176, 149, 149, 145], "change_of_zero_point_energy_on_adsorption_eV": 0.13}, "structure": {"about": "In Å, from the slab's nearest atom, with z along the outward normal.", "cell_ang": [[10.347, 0.0, 0.0], [-5.174, 8.961, 0.0], [0.0, 0.0, 26.0]], "adsorbate": ["N 0.00 0.00 2.21", "H -0.96 -0.01 2.56", "H 0.48 -0.83 2.56", "H 0.47 0.82 2.56"], "nearest_atoms_of_the_slab": ["Ti 0.00 0.00 0.00", "O -0.91 -1.57 0.33", "O -0.90 1.56 0.33", "O 1.81 0.00 0.33", "O -3.45 0.00 0.29", "O 1.72 -2.99 0.29", "O 1.72 2.99 0.28", "Ti -2.61 -1.49 -0.73", "Ti 2.60 -1.51 -0.73", "Ti 0.01 -3.00 -0.73"]}}, "as_the_other_functionals_relaxed_it": {"rev-vdW-DF2": {"lattice_longer_by_percent": 0.1, "bond_from_its_N_to_Ti_ang": 2.23}, "vdW-DF2": {"lattice_longer_by_percent": 2.5, "binding": "Its N is bonded to 1 Ti of the surface. Within the slab 3 Ti–N bonds opened.", "bond_from_its_N_to_Ti_ang": 2.21}, "RPBE": {"lattice_longer_by_percent": 1.2, "binding": "Its N is bonded to 1 Ti of the surface. Within the slab 3 Ti–N bonds opened.", "bond_from_its_N_to_Ti_ang": 2.21}}, "orbital_levels_from_the_vacuum_eV": {"about": "An empty level within 1.2 eV of the vacuum is left out.", "r²SCAN+rVV10": {"free_adsorbate": {"highest_filled": -6.49}}}, "notes_on_the_results": {"doubts": ["In vdW-DF2 the adsorbate moved the slab otherwise than in r²SCAN+rVV10, by up to 0.8 Å.", "In RPBE the adsorbate moved the slab otherwise than in r²SCAN+rVV10, by up to 0.8 Å."]}, "runs_below": "They are those on the slab with its adsorbate, and any that ran out of memory. The references' had like inputs, and are left out with their warnings. The first steps were stopped after six on purpose, which the DFT code can call a failure.", "run_times": ["relaxations with a learned potential, and not DFT (112 atoms): 15 s on one shared H100.", "search for poses with the learned potential PET-MAD-S 1.6.0 and D3 (112 atoms): 1,085 s on 16 vCPUs (AMD EPYC).", "r²SCAN+rVV10 first steps from several poses in the DFT code, 3 runs (112 atoms): 411 to 848 s each on 8 vCPUs (AMD EPYC).", "r²SCAN+rVV10 relaxation, 4 runs (112 atoms): 139 to 274 s each on 8 vCPUs (AMD EPYC).", "r²SCAN+rVV10 forces at displaced structures, for vibrations, in the DFT code (112 atoms): 1,911 s on 8 vCPUs (AMD EPYC).", "r²SCAN+rVV10 single point (112 atoms): 595 s on 8 vCPUs (AMD EPYC).", "rev-vdW-DF2 relaxation (112 atoms): 117 s on 8 vCPUs (AMD EPYC).", "rev-vdW-DF2 single point (112 atoms): 138 s on 8 vCPUs (AMD EPYC).", "vdW-DF2 relaxation (112 atoms): 311 s on 8 vCPUs (AMD EPYC).", "vdW-DF2 single point (112 atoms): 147 s on 8 vCPUs (AMD EPYC).", "RPBE relaxation (112 atoms): 201 s on 8 vCPUs (AMD EPYC).", "RPBE single point (112 atoms): 117 s on 8 vCPUs (AMD EPYC)."]}